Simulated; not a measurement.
{"material": "amorphous B₀.₅Be₀.₅O₀.₉₁N₀.₂₃ on 4H-SiC", "family": "amorphous insulators on GaN and silicon carbide", "design": {"channel": "4H-SiC", "host": "B", "guest": "Be", "share": 0.5, "nitrogen": 0.2}, "what": "one cell of amorphous B₀.₅Be₀.₅O₀.₉₁N₀.₂₃", "formula": "Be34B34N16O61", "method": "Quenched from the melt with the learned potential PET-MAD, which also gave the vibrations, and relaxed with its cell in r²SCAN (our DFT code). The gap with vibrations is from one snapshot, so its difference from the gap at rest is noisy. A gap is at Γ. It passes over one filled level for every 20 anions, and up to as many empty ones that are spread over fewer than ten atoms. The optical permittivity is from r²SCAN in VASP.", "check_against_measurements": {"summary": "Barriers for holes were compared with 18 photoemission values from three groups, mostly of simple oxides on GaN. A change of insulator within one group's values was 0.63 eV off, against 1.03 eV for predicting no change, but among the metal oxides alone it was hardly better than predicting no change. Barriers for electrons failed the same check (1.6 eV off, no better than no change), and oxynitrides, the interface's own dipole and the other properties are unchecked.", "properties": {"barrier for holes": {"bar": "missed, with an error in a change of 0.63 eV, where 0.5 was allowed and predicting no change gives 1.03", "least_change_taken_as_resolved": "0.65 eV"}}, "failed": {"barrier for electrons": "an error in a change of 1.63 eV, against a bar of 0.50 and 1.60 for predicting no change"}}, "known_limit": "Against 12 measured cases on GaN and SiC, ten of this method's conduction edges were within about 0.8 eV, as often high as low. MgO's was about 3 eV too low, and that of an oxide of Al and Ti 1.5 eV too high. So a change in the barrier for electrons between insulators was no better than predicting none.", "caveats": ["By our own rule, a cell is partly crystallised if its cations' strongest Bragg peak is over half a perfect crystal's. Glassy ones have 0.15 to 0.4 of it, and some lie between.", "The hybrid's gaps of these glasses can miss those of real films by about 2 eV either way. Silica's is 9.9 eV against a measured 8.9 (Afanas'ev and Stesmans, 2000), and MgO's barriers on GaN are 2.3 eV for holes and 0.1 for electrons, against a measured 1.2 and 2.8 (Supardan and colleagues, 2019)."], "quench_ps": 15.3, "partly_crystallised": false, "density_g_cm3": 2.212, "optical_permittivity_zz": 2.649, "gap_ev": {"r2scan": 5.139, "hse06": 6.139, "dielectric_dependent_pbe0": 8.148, "dielectric_dependent_pbe0_with_vibrations": 8.118}, "cations": {"B": {"anions_around": 3.0, "median_bond_angstrom": 1.405}, "Be": {"anions_around": 3.588, "median_bond_angstrom": 1.635}}, "largest_force_left_ev_angstrom": 0.015, "structure_from_learned_potential": {"lattice_angstrom": [[11.202, 0.0, 0.0], [0.0, 11.202, 0.0], [0.0, 0.0, 11.202]], "sites_fractional": [["O", 0.1316, 0.3357, 0.5472], ["N", 0.4539, 0.0826, 0.8898], ["B", 0.9717, 0.2063, 0.1119], ["N", 0.9888, 0.907, 0.6167], ["O", 0.2192, 0.5035, 0.1809], ["N", 0.1391, 0.1542, 0.4191], ["B", 0.0464, 0.7414, 0.3775], ["Be", 0.1423, 0.1378, 0.2729], ["B", 0.008, 0.0195, 0.6732], ["B", 0.4888, 0.5348, 0.6304], ["Be", 0.3911, 0.1311, 0.7619], ["O", 0.9284, 0.0625, 0.4331], ["O", 0.7023, 0.1117, 0.572], ["O", 0.6499, 0.4901, 0.0873], ["Be", 0.3183, 0.5914, 0.7678], ["Be", 0.9543, 0.312, 0.3062], ["N", 0.893, 0.5262, 0.4198], ["O", 0.0557, 0.8664, 0.1088], ["Be", 0.3393, 0.5133, 0.245], ["Be", 0.7851, 0.1939, 0.9874], ["O", 0.6103, 0.9507, 0.3983], ["O", 0.3739, 0.6322, 0.3214], ["O", 0.4979, 0.1484, 0.4483], ["B", 0.2826, 0.7933, 0.6226], ["B", 0.4988, 0.9143, 0.3187], ["O", 0.1254, 0.8045, 0.8874], ["O", 0.9111, 0.0887, 0.7085], ["O", 0.6197, 0.7701, 0.5006], ["O", 0.6528, 0.575, 0.8554], ["B", 0.6221, 0.1357, 0.6691], ["B", 0.1562, 0.1682, 0.7601], ["O", 0.2933, 0.5094, 0.5134], ["B", 0.8081, 0.6037, 0.6474], ["O", 0.0564, 0.5497, 0.6284], ["N", 0.0705, 0.7342, 0.5018], ["O", 0.2494, 0.4628, 0.7343], ["Be", 0.7735, 0.7255, 0.9748], ["O", 0.0145, 0.2937, 0.0341], ["O", 0.8032, 0.8691, 0.4544], ["Be", 0.9365, 0.2254, 0.7715], ["O", 0.6621, 0.3562, 0.7691], ["B", 0.0118, 0.1529, 0.4365], ["Be", 0.8983, 0.9415, 0.3736], ["O", 0.3902, 0.1949, 0.2751], ["Be", 0.588, 0.9699, 0.1219], ["Be", 0.0058, 0.4228, 0.9849], ["O", 0.189, 0.1368, 0.0077], ["O", 0.0258, 0.8545, 0.3277], ["O", 0.0318, 0.4655, 0.8579], ["O", 0.4763, 0.413, 0.6252], ["O", 0.5152, 0.7934, 0.2836], ["B", 0.4285, 0.9917, 0.9763], ["B", 0.7088, 0.2909, 0.8631], ["Be", 0.505, 0.2208, 0.9505], ["O", 0.2279, 0.3686, 0.9378], ["B", 0.7269, 0.2627, 0.2726], ["N", 0.3288, 0.2632, 0.4843], ["O", 0.0289, 0.2025, 0.2236], ["B", 0.5434, 0.617, 0.8388], ["B", 0.2287, 0.0097, 0.6311], ["N", 0.0207, 0.5243, 0.0866], ["O", 0.8405, 0.5228, 0.7304], ["O", 0.7183, 0.9856, 0.1222], ["O", 0.7611, 0.8867, 0.6884], ["N", 0.2946, 0.7578, 0.742], ["Be", 0.9741, 0.4663, 0.7333], ["O", 0.6281, 0.2805, 0.2077], ["Be", 0.2964, 0.345, 0.806], ["B", 0.0093, 0.6484, 0.5787], ["O", 0.0694, 0.2177, 0.8279], ["B", 0.9653, 0.6198, 0.0437], ["Be", 0.7144, 0.4845, 0.7793], ["Be", 0.1701, 0.4879, 0.865], ["Be", 0.3668, 0.0406, 0.2561], ["O", 0.8288, 0.2556, 0.8623], ["N", 0.943, 0.2614, 0.4628], ["O", 0.3268, 0.9747, 0.0401], ["B", 0.0045, 0.3153, 0.5602], ["O", 0.3435, 0.7509, 0.5239], ["O", 0.7066, 0.8115, 0.8822], ["Be", 0.1302, 0.2499, 0.9575], ["B", 0.6765, 0.853, 0.7732], ["B", 0.2092, 0.7342, 0.8446], ["O", 0.4122, 0.4002, 0.2559], ["B", 0.9885, 0.5358, 0.3402], ["B", 0.9984, 0.8899, 0.2059], ["Be", 0.3712, 0.3959, 0.5312], ["O", 0.9561, 0.3354, 0.6689], ["Be", 0.3575, 0.3491, 0.9797], ["N", 0.5094, 0.1889, 0.6795], ["Be", 0.5851, 0.7893, 0.976], ["O", 0.6764, 0.5938, 0.3911], ["Be", 0.4473, 0.7615, 0.7766], ["Be", 0.6419, 0.3541, 0.092], ["B", 0.1997, 0.2498, 0.478], ["B", 0.0855, 0.8509, 0.5641], ["B", 0.8259, 0.03, 0.1398], ["N", 0.8736, 0.1317, 0.0808], ["O", 0.8976, 0.961, 0.2252], ["O", 0.0367, 0.6445, 0.3063], ["B", 0.6792, 0.8602, 0.4491], ["O", 0.4933, 0.7106, 0.9046], ["Be", 0.5559, 0.0121, 0.8168], ["O", 0.8916, 0.6893, 0.6108], ["O", 0.6729, 0.0793, 0.7708], ["O", 0.6657, 0.7043, 0.0634], ["O", 0.4351, 0.3358, 0.8615], ["O", 0.4985, 0.9979, 0.2208], ["O", 0.3804, 0.9449, 0.3708], ["Be", 0.0331, 0.8031, 0.9874], ["B", 0.2428, 0.0591, 0.0759], ["B", 0.6095, 0.5997, 0.1044], ["O", 0.5266, 0.9166, 0.0072], ["B", 0.7837, 0.5557, 0.3965], ["Be", 0.859, 0.8397, 0.595], ["Be", 0.6271, 0.0957, 0.4301], ["O", 0.499, 0.6192, 0.161], ["B", 0.4646, 0.6876, 0.2561], ["Be", 0.4204, 0.155, 0.5712], ["O", 0.344, 0.0485, 0.6374], ["O", 0.041, 0.4381, 0.2862], ["O", 0.5532, 0.8779, 0.7551], ["Be", 0.1882, 0.4768, 0.6038], ["O", 0.2314, 0.0578, 0.2022], ["Be", 0.5201, 0.3271, 0.7366], ["O", 0.2344, 0.6176, 0.8833], ["N", 0.129, 0.0676, 0.6856], ["O", 0.4198, 0.2765, 0.0774], ["N", 0.6504, 0.257, 0.9717], ["O", 0.8294, 0.3243, 0.2547], ["O", 0.2698, 0.2143, 0.7627], ["B", 0.1042, 0.4913, 0.1796], ["N", 0.4671, 0.6006, 0.7362], ["B", 0.4164, 0.2963, 0.2001], ["O", 0.7251, 0.1732, 0.3633], ["Be", 0.7805, 0.032, 0.69], ["Be", 0.3703, 0.6207, 0.4645], ["N", 0.2091, 0.8965, 0.5692], ["O", 0.6953, 0.5994, 0.6073], ["N", 0.9142, 0.7128, 0.994], ["O", 0.5078, 0.5901, 0.5196], ["B", 0.6252, 0.6455, 0.5052], ["Be", 0.8226, 0.1674, 0.462], ["B", 0.4076, 0.209, 0.3964], ["Be", 0.3152, 0.8724, 0.4611]]}, "structure_after_r2scan": {"lattice_angstrom": [[10.968, -0.131, 0.164], [-0.131, 11.195, 0.231], [0.164, 0.231, 11.468]], "sites_fractional": [["O", 0.1313, 0.334, 0.5518], ["N", 0.4491, 0.0726, 0.8847], ["B", 0.9682, 0.2103, 0.1184], ["N", 0.9912, 0.9108, 0.6128], ["O", 0.231, 0.5162, 0.1716], ["N", 0.1397, 0.1659, 0.4164], ["B", 0.0589, 0.7487, 0.3773], ["Be", 0.1425, 0.1477, 0.2744], ["B", 0.0123, 0.0171, 0.6754], ["B", 0.4905, 0.5354, 0.633], ["Be", 0.3939, 0.1278, 0.7578], ["O", 0.9279, 0.0679, 0.4286], ["O", 0.725, 0.1212, 0.5846], ["O", 0.6189, 0.4791, 0.0807], ["Be", 0.314, 0.5917, 0.7645], ["Be", 0.9565, 0.3224, 0.3061], ["N", 0.9052, 0.5343, 0.4218], ["O", 0.0542, 0.8687, 0.1091], ["Be", 0.3533, 0.5253, 0.2366], ["Be", 0.7815, 0.1875, 0.9935], ["O", 0.6129, 0.9511, 0.3818], ["O", 0.3721, 0.6403, 0.3286], ["O", 0.4982, 0.1443, 0.4445], ["B", 0.2849, 0.7936, 0.6226], ["B", 0.4985, 0.9156, 0.3061], ["O", 0.1315, 0.8046, 0.8947], ["O", 0.9163, 0.083, 0.7166], ["O", 0.6124, 0.7734, 0.4917], ["O", 0.6474, 0.5682, 0.8559], ["B", 0.6339, 0.1378, 0.6707], ["B", 0.1595, 0.1641, 0.7612], ["O", 0.2949, 0.5075, 0.5178], ["B", 0.8079, 0.6075, 0.6479], ["O", 0.0586, 0.5508, 0.627], ["N", 0.0765, 0.7416, 0.4994], ["O", 0.2477, 0.4604, 0.7355], ["Be", 0.7701, 0.7259, 0.9775], ["O", 0.0112, 0.2933, 0.0326], ["O", 0.8045, 0.8718, 0.4534], ["Be", 0.9373, 0.2189, 0.7743], ["O", 0.6666, 0.3513, 0.7732], ["B", 0.0091, 0.1615, 0.4364], ["Be", 0.9024, 0.9485, 0.3735], ["O", 0.382, 0.1969, 0.284], ["Be", 0.5861, 0.9616, 0.1148], ["Be", 0.0064, 0.4237, 0.9866], ["O", 0.182, 0.1323, 0.0093], ["O", 0.0339, 0.8608, 0.3256], ["O", 0.0255, 0.4624, 0.8577], ["O", 0.4776, 0.4133, 0.6306], ["O", 0.5185, 0.7997, 0.2635], ["B", 0.4216, 0.9854, 0.9772], ["B", 0.7093, 0.2827, 0.8663], ["Be", 0.5068, 0.2082, 0.9263], ["O", 0.226, 0.3637, 0.9343], ["B", 0.7297, 0.2683, 0.2709], ["N", 0.3334, 0.264, 0.4902], ["O", 0.0281, 0.2125, 0.2255], ["B", 0.5378, 0.6114, 0.8375], ["B", 0.2358, 0.0091, 0.6344], ["N", 0.0275, 0.5241, 0.0841], ["O", 0.8381, 0.5236, 0.7292], ["O", 0.721, 0.9687, 0.1148], ["O", 0.7618, 0.8845, 0.6862], ["N", 0.293, 0.7551, 0.7395], ["Be", 0.9712, 0.4636, 0.734], ["O", 0.6307, 0.2734, 0.2058], ["Be", 0.2981, 0.3415, 0.808], ["B", 0.0138, 0.6509, 0.5759], ["O", 0.0707, 0.212, 0.828], ["B", 0.9645, 0.6179, 0.0474], ["Be", 0.7137, 0.4808, 0.7861], ["Be", 0.1672, 0.4827, 0.8611], ["Be", 0.3646, 0.0477, 0.255], ["O", 0.8295, 0.2457, 0.8672], ["N", 0.9387, 0.2653, 0.4685], ["O", 0.3213, 0.9738, 0.0489], ["B", 0.0001, 0.3153, 0.5635], ["O", 0.345, 0.7502, 0.5262], ["O", 0.7048, 0.8089, 0.8813], ["Be", 0.1253, 0.2453, 0.9553], ["B", 0.6769, 0.849, 0.7725], ["B", 0.2077, 0.7315, 0.8454], ["O", 0.4051, 0.4038, 0.2737], ["B", 0.004, 0.5434, 0.3419], ["B", 0.0004, 0.8916, 0.2073], ["Be", 0.3765, 0.3967, 0.5331], ["O", 0.9521, 0.3333, 0.6721], ["Be", 0.3553, 0.3448, 0.9826], ["N", 0.5189, 0.1906, 0.6765], ["Be", 0.5756, 0.7815, 0.9714], ["O", 0.6847, 0.5998, 0.3963], ["Be", 0.4471, 0.7574, 0.774], ["Be", 0.6173, 0.3411, 0.0881], ["B", 0.2009, 0.2539, 0.4807], ["B", 0.0891, 0.8564, 0.5608], ["B", 0.8238, 0.0239, 0.1428], ["N", 0.868, 0.1341, 0.0925], ["O", 0.8963, 0.959, 0.2284], ["O", 0.0589, 0.6522, 0.3091], ["B", 0.6796, 0.8636, 0.4421], ["O", 0.4849, 0.7021, 0.9019], ["Be", 0.554, 0.0028, 0.8152], ["O", 0.8957, 0.6932, 0.6105], ["O", 0.6734, 0.0722, 0.7721], ["O", 0.6535, 0.6942, 0.0589], ["O", 0.4373, 0.3252, 0.8646], ["O", 0.5017, 0.0087, 0.2137], ["O", 0.3795, 0.9399, 0.3615], ["Be", 0.0356, 0.8038, 0.9936], ["B", 0.2367, 0.0587, 0.0805], ["B", 0.5907, 0.59, 0.1001], ["O", 0.5193, 0.9078, 0.0076], ["B", 0.7938, 0.5621, 0.4019], ["Be", 0.86, 0.8419, 0.5922], ["Be", 0.6137, 0.0942, 0.3838], ["O", 0.4809, 0.6153, 0.165], ["B", 0.4599, 0.6934, 0.2551], ["Be", 0.431, 0.1558, 0.572], ["O", 0.3541, 0.0469, 0.6418], ["O", 0.0501, 0.4464, 0.2855], ["O", 0.5511, 0.8725, 0.7559], ["Be", 0.1876, 0.4734, 0.6067], ["O", 0.2276, 0.0636, 0.2039], ["Be", 0.5257, 0.3242, 0.7334], ["O", 0.2288, 0.6124, 0.8799], ["N", 0.1353, 0.0643, 0.6894], ["O", 0.4066, 0.2952, 0.0942], ["N", 0.6439, 0.2458, 0.9721], ["O", 0.8307, 0.339, 0.2576], ["O", 0.2752, 0.213, 0.7613], ["B", 0.1136, 0.4984, 0.1752], ["N", 0.4674, 0.6004, 0.7342], ["B", 0.4012, 0.3067, 0.2121], ["O", 0.7257, 0.1769, 0.3627], ["Be", 0.785, 0.0319, 0.6905], ["Be", 0.3706, 0.6214, 0.4677], ["N", 0.2161, 0.9003, 0.5705], ["O", 0.6946, 0.6078, 0.6073], ["N", 0.9115, 0.7118, 0.0004], ["O", 0.5083, 0.5897, 0.5207], ["B", 0.627, 0.6491, 0.504], ["Be", 0.8127, 0.1698, 0.4711], ["B", 0.4059, 0.2099, 0.4008], ["Be", 0.3177, 0.8708, 0.4608]]}, "run_times": ["r²SCAN and HSE06 on the channel's crystal in our DFT code (8 atoms): 8 s on 16 vCPUs (Intel Xeon).", "melt, quench and vibrations of the glass with PET-MAD, 6 runs (145 atoms): 2,279 to 2,402 s each on 4 vCPUs (AMD EPYC, Intel Xeon).", "r²SCAN relaxation of the glass in our DFT code, 6 runs (145 atoms): 237 to 448 s each on 16 vCPUs (Intel Xeon).", "levels of the glass in our DFT code, once with HSE06 and twice with dielectric-dependent PBE0, 6 runs (145 atoms): 210 to 900 s each on 16 vCPUs (Intel Xeon).", "melt and quench of the insulator on the channel with PET-MAD, 10 runs (316 atoms): 1,081 to 1,471 s each on 16 vCPUs (AMD EPYC, Intel Xeon).", "r²SCAN relaxation of the stack in our DFT code, 10 runs (412 atoms): 221 to 407 s each on 16 vCPUs (Intel Xeon)."]}